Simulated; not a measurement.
{"formula": "Co2RhPt9", "space_group": "P4/mmm", "property": "magnetocrystalline anisotropy and orbital moments", "method": {"name": "r²SCAN with spin–orbit coupling, in the projected form, by second variation, summed by tetrahedra", "program": "dft", "known_error": "On 20 ferromagnetic metals in our tests, given their measured structures and orders, it had the measured easy direction for 16 and the anisotropy constant within a factor of two for 10, but another order can reverse its sign. r²SCAN has no unique form for spins that can tilt. On 60 random magnets with small cells, in the DFT code but with smearing, older PAW data and coarser k-meshes, the spin–orbit part in its multicollinear form, which we trust less, differed from the projected form's by a median of 21%, and had the other sign for 6. In the projected form, second variation came within 10% of self-consistent runs for 56 of the 58 of those that had both."}, "notes": ["These values belong to the calculated collinear order, which may well not be the real one, and another order would have others.", "In the calculated order, spins are opposed in all of the Co–Co pairs at 3.86 Å and in none at 3.89 Å. The real crystal's pattern can be another.", "With so heavy an element, second variation can be a third off a self-consistent result.", "The anisotropy is for 0 K, and includes the dipolar energy. We haven't tested the orbital moments against measurements.", "An element's sites are numbered as they come in the structure.", "The remaining notes are on the crystal's structure and ground state.", "r²SCAN puts the magnetic metals Cr, Fe and Co too low in energy beside many of their compounds, so one that has been made can seem unstable, most of all where that element is among its competing phases.", "The magnetic orders were compared without spin–orbit coupling, which is strong on Rh, and can change which is lowest.", "r²SCAN can give a metal moments that are too large, or that the real one lacks, and can choose the wrong order."], "caution": "The crystal's structure or ground state is in some doubt; see the notes after the results.", "structure": {"cell": {"a": 3.891, "c": 11.612}, "sites": [["Co", "2g", 0, 0, 0.3338], ["Rh", "1a", 0, 0, 0], ["Pt", "1c", 0.5, 0.5, 0], ["Pt", "2e", 0, 0.5, 0.5], ["Pt", "2h", 0.5, 0.5, 0.3358], ["Pt", "4i", 0, 0.5, 0.1703]], "relaxed_in": "r²SCAN", "starting_structure": "a calculated one from the Alexandria database"}, "values": {"anisotropy_constant_MJ_per_m3": 2.1, "anisotropy_energy_meV_per_magnetic_atom": 1.2, "easy_axis": "c", "direction_is_clear_of_the_k_point_error": true, "orbital_moments_μB": {"spins along c": {"Co": 0.042, "Rh": 0.005, "Pt3": 0.024, "Pt4": 0.006}, "spins along a": {"Co": 0.053, "Rh": 0.039, "Pt3": 0.015, "Pt4": 0.008}}}, "ground_state": {"method": "r²SCAN", "program": "dft", "energy_above_hull_meV_per_atom": 5, "magnetic_order": "antiferromagnetic", "kind_of_order_is_decided_in_this_method": false}, "notes_on_the_results": {"notes": ["Spin–orbit coupling is added to the collinear state by second variation. In r²SCAN the spin moments within atomic spheres are Co ±2.33, Rh ±0.87, Pt3 ±0.10 μB. The magnetic atoms are taken to be those of Co.", "The easy axis is c. Spins at right angles to it, along a, cost 1.15 meV per magnetic atom more, so K = 2.10 MJ/m³, to within about 0.25 from the k-points and how they are summed.", "In meV per magnetic atom, the energy along a less that along c is made of +0.92 from spin–orbit coupling in second variation with smearing, +0.28 from removing the smearing and −0.04 from the dipolar fields between the atoms (without a sample's shape). Half the change in each element's spin–orbit energy is Co −0.74, Rh −0.10, Pt +1.45. That splits what two elements cause together equally between them, and would add up to the first part if second order were exact.", "Orbital moments are means over a site's atoms, projected on orthogonalised (Löwdin) atomic orbitals, in second variation, and positive where parallel to the atom's spin.", "The dipolar part is summed over the spin density of the run without spin–orbit coupling. It leaves out each atom's field on itself, taking an atom to be all the points that lie nearest to it.", "In its projected form, r²SCAN sees the spin density only along the direction that is being tested, so a tilt of the spins away from that direction has no exchange field.", "The finest k-mesh has 2,700 points. The directions' energies are summed on it by tetrahedra, which have no smearing but converge more slowly with the k-mesh. The density, the spin and orbital moments and the elements' shares have a Gaussian smearing of 0.1 eV. The PAW data and the cutoff, of 627 eV, are the defaults of the DFT code.", "The remaining notes are on the crystal's structure and ground state.", "The magnetic order is undecided, since the lowest states are too close to rank with confidence."]}, "run_times": {"this_property": ["r²SCAN single point (24 atoms, 100 k-points, spin-polarised): 50 s on 8 vCPUs (Intel Xeon).", "NumPy and SciPy, dipolar sum over the spin density: 14 s on 8 vCPUs (Intel Xeon).", "r²SCAN single point with force-theorem magnetic anisotropy, continued from the converged state, 3 runs (24 atoms, 100 k-points, spin-polarised): from 2.8 min to 16 min (2,700-point k-mesh for the non-self-consistent bands) on 8 vCPUs (Intel Xeon), summing to 26 min.", "Together these used 3.5 vCPU-hours."]}}